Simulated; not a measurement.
{"formula": "V6AuSb", "space_group": "Pm-3", "property": "magnetocrystalline anisotropy and orbital moments", "method": {"name": "r²SCAN with spin–orbit coupling, in the projected form, by second variation, summed by tetrahedra, without the spins' canting", "program": "dft", "known_error": "On 20 ferromagnetic metals in our tests, given their measured structures and orders, it had the measured easy direction for 16 and the anisotropy constant within a factor of two for 10, but another order can reverse its sign. r²SCAN has no unique form for spins that can tilt. On 60 random magnets with small cells, in the DFT code but with smearing, older PAW data and coarser k-meshes, the spin–orbit part in its multicollinear form, which we trust less, differed from the projected form's by a median of 21%, and had the other sign for 6."}, "notes": ["With so heavy an element, second variation can be a third off a self-consistent result.", "The anisotropy is for 0 K, and includes the dipolar energy. We haven't tested the orbital moments against measurements.", "The remaining notes are on the crystal's structure and ground state.", "r²SCAN can give a metal moments that are too large, or that the real one lacks, and can choose the wrong order."], "caution": "The crystal's structure or ground state is in some doubt; see the notes after the results.", "structure": {"cell": {"a": 4.949}, "sites": [["V", "6f", 0.247, 0, 0.5], ["Au", "1a", 0, 0, 0], ["Sb", "1b", 0.5, 0.5, 0.5]], "relaxed_in": "r²SCAN", "starting_structure": "a calculated one from the Open Quantum Materials Database"}, "values": {"anisotropy_constant_MJ_per_m3": -0.48, "anisotropy_energy_meV_per_magnetic_atom": -0.06, "easy_plane_at_right_angles_to": "[111]", "direction_is_clear_of_the_k_point_error": true, "orbital_moments_μB": {"spins along [111]": {"V": -0.014}, "spins along [2 −1 −1]": {"V": -0.018}}}, "ground_state": {"method": "r²SCAN", "program": "dft", "energy_above_hull_meV_per_atom": 22, "magnetic_order": "antiferromagnetic"}, "notes_on_the_results": {"notes": ["In the calculated order, spins are opposed in all of the V–V pairs at 2.45 Å and in all at 2.50 Å. The real crystal's pattern can be another.", "Spin–orbit coupling is added to the collinear state by second variation. In r²SCAN the spin moments within atomic spheres are V ±1.35 μB.", "The spins lie in the plane at right angles to [111]. Along [111] they cost 0.060 meV per magnetic atom more, so K = −0.48 MJ/m³, to within about 0.06 from the k-points and how they are summed. The order has less symmetry than the crystal, and these directions are for one of its domains.", "In meV per magnetic atom, the energy along [2 −1 −1] less that along [111] is made of −0.053 from spin–orbit coupling in second variation with smearing, −0.014 from removing the smearing and +0.008 from the dipolar fields between the atoms (without a sample's shape). Half the change in each element's spin–orbit energy is V −0.039, Au −0.012, Sb +0.018. That splits what two elements cause together equally between them, and would add up to the first part if second order were exact. Here the shares add up to −0.032, which is far from it, so they are at best a rough guide to which element causes the anisotropy.", "Orbital moments are means over a site's atoms, projected on orthogonalised (Löwdin) atomic orbitals, in second variation, and positive where parallel to the atom's spin.", "The dipolar part is summed over the spin density of the run without spin–orbit coupling. It leaves out each atom's field on itself, taking an atom to be all the points that lie nearest to it.", "In its projected form, r²SCAN sees the spin density only along the direction that is being tested, so a tilt of the spins away from that direction has no exchange field. Symmetry lets the spins cant when they lie along some of these directions. The projected form leaves out the energy of that canting, which can exceed the whole anisotropy, and reverse its sign.", "The finest k-mesh has 11,664 points. The directions' energies are summed on it by tetrahedra, which have no smearing but converge more slowly with the k-mesh. The density, the spin and orbital moments and the elements' shares have a Gaussian smearing of 0.1 eV. The PAW data and the cutoff, of 462 eV, are the defaults of the DFT code.", "The remaining notes are on the crystal's structure and ground state.", "In its magnetic order, a distortion strains the crystal by up to 1.0% and shifts atoms by up to 0.04 Å, which is averaged out in the structure that is given."]}, "run_times": {"this_property": ["r²SCAN single point (8 atoms, 432 k-points, spin-polarised): 70 s on 4 vCPUs (Intel Xeon).", "NumPy and SciPy, dipolar sum over the spin density: 8 s on 4 vCPUs (Intel Xeon).", "r²SCAN single point with force-theorem magnetic anisotropy, continued from the converged state, 2 runs (8 atoms, 432 k-points, spin-polarised): 14 min (3,456-point k-mesh for the non-self-consistent bands) and 47 min (11,664-point k-mesh for the non-self-consistent bands) on 4 vCPUs (Intel Xeon).", "Together these used 4.1 vCPU-hours."]}}